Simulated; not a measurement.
{"material": "rutile TiO₂ with 2 Al for Ti and 1 O vacancy in 16 formula units, in the lowest arrangement found, as a (101) film at −1% biaxial strain", "wanted": "its permittivity, soft modes and gap, as a capacitor's dielectric", "series": ["rutile TiO₂ with 2 Al for Ti and 1 O vacancy in 16 formula units, in the lowest arrangement found, as a (hkl) film at −1% biaxial strain: the film's plane changes", "rutile TiO₂ with 2 Al for Ti and 1 O vacancy in 16 formula units, in the lowest arrangement found, as a (101) film under biaxial strain: the strain changes", "rutile TiO₂ with n times 2 Al for Ti and 1 O vacancy, in the lowest arrangement found, as a (101) film at −1% biaxial strain: the share changes"], "method": "Plane-wave PAW DFT in VASP 6.6.1 (a patched build, r10), at 0 K and without spin, in a neutral periodic cell, Ti₁₄Al₂O₃₁. It has a cutoff of 600 eV, mostly the GW potentials, a correction for Pulay stress, and 8 k-points, moved a quarter of a step off Γ. The learned potential PET-MAD relaxed all 44 distinct arrangements of the added and missing atoms, and the film keeps the stress-free cell's. It then searched for distortions from 33 shaken starts, and PBEsol relaxed its lowest minimum. The arrangements had two searches, of which the second and longer favoured symmetric ones, and replaced the first only if PBEsol put it 3 meV per formula unit lower. Each functional relaxed the atoms and the lattice itself, and went on downhill wherever a vibration at Γ was unstable, alone or with a strain, whose stiffness was taken from the learned potential. So only distortions with this cell's period were tried. The film is a bulk cell with no surfaces, which can stretch and shear out of its plane. Its strain is counted from the stress-free cell's lattice in the same functional, with the shear that its dopants' order gives it, and is positive in tension. Force constants are by central differences: along all 138 directions in PBEsol, and along the soft and polar ones (15 in r²SCAN+rVV10 and 16 in the LDA) in the others, with PBEsol's between the rest. Optical permittivities and Born charges are by perturbation theory, which VASP doesn't have for meta-GGAs. So each permittivity that is labelled r²SCAN+rVV10 has that functional's structure and forces, but PBEsol's optical part and Born charges on that structure. For fields of 1 MV/cm, the atoms are relaxed at fixed strain under the field's forces on their zero-field Born charges, with the symmetry that the field leaves. Gaps are on a finer mesh through Γ. A hybrid's is for the r²SCAN+rVV10 structure, as PBEsol's gap there plus the hybrid's change from it on a coarse mesh. The dielectric-dependent hybrid is PBE0 with its share of exact exchange set to 1 over PBEsol's mean optical permittivity there.", "definitions": "Permittivities are relative and at fixed strain, for one domain with classical ions at 0 K, and have no part from moving walls, hopping defects or carriers. a, b and c are the conventional axes of the ideal rutile structure, as this cell deforms them. Where it shears them, values along a, b and c are along the three perpendicular directions that lie nearest to them. A mean is a third of the trace. A numerical range is for every force constant being 0.1 eV/Å² stiffer or softer, and a permittivity is given as over a value where a direction that carries a dipole is too flat to resolve. The permittivity between two fields is the change in electric displacement over the change in field, each applied to the relaxed cell. An axis's soft mode is the lowest transverse vibration that gives at least a tenth of the ions' permittivity along it, or else the one that gives most. Where several give about a tenth, a slight change in the forces can change which that is. Even with no strain, a film's plane can split equal vibrations, and so their share. A negative frequency is an imaginary one. A polar distortion is one that allows a polarisation which the ions on their ideal sites wouldn't, and may be only a dopant's off-centring. Shifts are from the nearest ideal sites, less the anions' mean shift. Their polarisation has no part from the electrons, and includes that of the atoms that move around a dopant or vacancy, which isn't ferroelectricity. Space groups hold within 0.012 Å, and coordinations are Hoppe's effective ones. A cell's framework is the bonds of the cations on Ti's sites, up to 1.3 times each one's mean length. The cell counts as its phase while it keeps most of the ideal framework's bonds, gains few others, and keeps roughly its shape, so it may be tilted, distorted, or rebuilt around a dopant.", "known_errors": ["Against measurements, where the first method is judged by marks that were set beforehand. In these checks alone, a cell with any polar distortion counts as having a 1/ε of 0, since none of the measured crystals is ferroelectric.", "1/ε of rutile, anatase, SnO₂ and GeO₂ at room temperature, in r²SCAN+rVV10, PBEsol and the LDA: 7 values are off by a mean 27%, 31% and 21%, or with signs −23%, −31% and −19% (mark 20%). That misses.", "1/ε of rutile, titanates and BaZrO₃ under 50 K, in r²SCAN+rVV10, PBEsol and the LDA: 6 values are off by a mean 32%, 49% and 31%, or with signs −27%, −49% and −2.7% (mark 20%). That misses.", "1/ε between undoped oxides or their axes, in r²SCAN+rVV10, PBEsol and the LDA: 20 changes are off by 23%, 24% and 26% of their mean size (mark 50%); the sign is right in 20, 20 and 20 of 20 (mark 80%). That passes. Scored again afterwards, with each polar cell's own permittivity: 20 changes are off by 24%, 26% and 26% of their mean size; the sign is right in 20, 19 and 20 of 20.", "1/ε with doping or alloying, in rutile, perovskites and MgO, where Al in rutile has only a sign, in r²SCAN+rVV10, PBEsol and the LDA: 7 changes are off by 132%, 122% and 136% of their mean size (mark 50%); the sign is right in 8, 5 and 7 of 10 (mark 80%). That misses. Scored again afterwards, with each polar cell's own permittivity: 7 changes are off by 62%, 72% and 63% of their mean size; the sign is right in 8, 6 and 7 of 10.", "Anatase's soft mode under strain, with no measurement on strained rutile, in r²SCAN+rVV10, PBEsol and the LDA: 3 changes are off by 113%, 121% and 62% of their mean size (mark 50%); the sign is right in 3, 3 and 3 of 3 (mark 100%). That misses.", "SrTiO₃'s permittivity between ±1 MV/cm at room temperature, from a fit that is probably extrapolated, and which of two directions in rutile a field lowers more, in r²SCAN+rVV10, PBEsol and the LDA: 1 value is off by 39%, 54% and 17%, or with signs 39%, 54% and 17% (mark 30%); the sign is right in 1, 1 and 1 of 1 (mark 100%). That misses.", "Undoped oxides' soft modes at room temperature, in r²SCAN+rVV10, PBEsol and the LDA: 11 values are off by a mean 17%, 27% and 15%, or with signs −14%, −27% and −9% (mark 15%). That misses.", "Lattice constants from rutile to RuO₂, IrO₂ and SnO₂, in r²SCAN+rVV10, PBEsol and the LDA: 6 changes are off by 10%, 17% and 16% of their mean size (mark 20%); the sign is right in 6, 6 and 6 of 6 (mark 100%). That passes.", "Undoped oxides' lattice constants at room temperature, in r²SCAN+rVV10, PBEsol and the LDA: 12 values are off by a mean 0.2%, 0.3% and 1.2%, or with signs −0.2%, −0.3% and −1.2% (mark 0.5%). That passes.", "Undoped oxides' optical permittivity, which for the first method is PBEsol's on its structure, in r²SCAN+rVV10, PBEsol and the LDA: 7 values are off by a mean 15%, 16% and 15%, or with signs 15%, 16% and 15% (mark 10%). That misses.", "Undoped oxides' gaps, mostly optical ones, in HSE06, the dielectric-dependent hybrid, r²SCAN+rVV10, PBEsol and the LDA: 18 values are off by a mean 8%, 6%, 29%, 42% and 40%, or with signs −2.6%, 3.0%, −29%, −42% and −40% (mark 10%); 11 changes are off by 38%, 20%, 38%, 48% and 43% of their mean size (mark 50%); the sign is right in 10, 11, 10, 9 and 10 of 11 (mark 80%). That passes.", "Undoped rutile TiO₂ is much too soft here. Its permittivity in r²SCAN+rVV10 is about 270 along a and 440 along c, against a measured 90 and 167 at room temperature, and 115 and 251 at 4 K (Samara and Peercy). So it probably turns polar too readily with strain or dopants. In PBEsol even the stress-free crystal distorts, by its vibration at (½, ½, ¼), which the real one doesn't.", "A ferroelectric cell's permittivity is that of one frozen domain. So a dopant or strain that makes it more polar can lower it here, and yet raise it at room temperature, by bringing the Curie point nearer. No such permittivity has a check against measurements.", "A finer k-mesh moved a soft mode's force constant by up to 0.1 eV/Å² in rutile, anatase and SrTiO₃, which is about 3% of a permittivity of 100, and 30% of one of 1,000. Equivalent axes can differ by as much. Four cases were repeated whole on finer meshes, which moved their gaps by under 1%.", "In the first 63 repeats in Quantum ESPRESSO, with other potentials, PBEsol's 1/ε differed by a median 3%. Soft crystals differed more: KTaO₃'s permittivity was about 330 here and 2,500 there, and BaO's 109 and 75.", "A doped cell is one arrangement, and not an average over them. So the arrangement, and the cell's shape, can decide the sign of a change, and of a trend with the share.", "The learned potential slightly favours polar forms. Of the first 135 cells that were searched again from another seed, two ended lower, by 1 and 4 meV per formula unit. "], "doubts": ["Some of these results are doubtful; see the notes after them."], "principal_static_permittivities": {"r²SCAN+rVV10": [58.4, 93.6, 367], "LDA": [56.9, 82.5, 278]}, "its_share_of_the_ions'_permittivity": {"r²SCAN+rVV10": [0.27, 0.26, 0.62], "LDA": [0.16, 0.22, 0.52]}, "gap_eV": {"r²SCAN+rVV10": 2.32, "LDA": 1.93, "HSE06": 3.52, "dielectric-dependent hybrid": 3.31}, "dielectric-dependent_hybrid's_share_of_exact_exchange": 0.148, "space_group": {"r²SCAN+rVV10": "P1, whose arrangement is itself polar", "PBEsol": "P1, whose arrangement is itself polar", "LDA": "P1, whose arrangement is itself polar"}, "a_b_c_A": {"r²SCAN+rVV10": [4.544, 4.523, 2.948], "LDA": [4.514, 4.491, 2.92]}, "angles_deg": {"r²SCAN+rVV10": [90.0, 89.1, 88.9], "LDA": [90.0, 89.1, 89.0]}, "volume_per_formula_unit_A3": {"r²SCAN+rVV10": 30.29, "LDA": 29.59}, "polarisation_of_the_ions'_shifts_by_formal_charges_uC_per_cm2": {"r²SCAN+rVV10": 7.6, "LDA": 7.8}, "as_a_film": {"energy_over_the_stress-free_cell_meV_per_formula_unit": {"r²SCAN+rVV10": 6.8, "LDA": 6.6}}, "what_explains_them_in_r²SCAN+rVV10": {"by_element": {"Al": {"shortest_bond_A": 1.859, "coordination": 6.0, "largest_shift_A": 0.07}, "Ti": {"shortest_bond_A": 1.754, "coordination": 5.6, "largest_shift_A": 0.4}, "O": {"largest_shift_A": 0.19}}, "framework's_bonds": {"ideal": 93, "lost": 0, "new": 0}, "cations_on_the_sites_beside_each_anion_vacancy": ["Ti Ti Ti"], "valence_edge": {"elements'_shares": {"O": 0.98}}, "conduction_edge": {"elements'_shares": {"Ti": 0.95, "O": 0.05}}}, "r²SCAN+rVV10_structure": {"cell_A": [[4.63, 4.563, 5.933], [4.544, 4.566, -5.86], [-4.544, 4.482, -5.933]], "fractional_positions": {"Al": "0.1242 0.3665 0.9997; 0.3659 0.1237 0.0000", "Ti": "0.0086 0.0088 0.0000; 0.1209 0.8740 0.4966; 0.0015 0.4909 0.5110; 0.3703 0.6241 0.4970; 0.2462 0.2465 0.5002; 0.6241 0.3703 0.5034; 0.4902 0.0021 0.4885; 0.8736 0.1212 0.5030; 0.2699 0.7615 0.9998; 0.6314 0.9168 0.0002; 0.4738 0.4732 0.0004; 0.9182 0.6319 0.0001; 0.7617 0.2711 0.9999; 0.7460 0.7467 0.4998", "O": "0.0955 0.0953 0.5014; 0.2232 0.2727 0.6996; 0.4734 0.0173 0.7029; 0.0178 0.4725 0.2971; 0.1177 0.5886 0.0006; 0.2720 0.2225 0.3005; 0.1495 0.1499 0.9990; 0.3380 0.3373 0.0011; 0.5894 0.1170 0.0013; 0.0259 0.9664 0.8063; 0.2904 0.7234 0.8065; 0.1511 0.6487 0.5012; 0.3408 0.8498 0.4917; 0.5288 0.4850 0.8065; 0.2217 0.7724 0.1937; 0.4002 0.3990 0.5001; 0.5953 0.5956 0.5007; 0.7719 0.2211 0.8064; 0.4845 0.5288 0.1940; 0.6488 0.1509 0.4966; 0.8496 0.3408 0.5102; 0.7251 0.2924 0.1936; 0.9679 0.0276 0.1937; 0.7230 0.7706 0.7019; 0.9736 0.5228 0.6993; 0.5215 0.9725 0.3002; 0.4041 0.9104 0.9993; 0.7693 0.7210 0.2973; 0.8410 0.8411 0.0010; 0.9105 0.4049 0.9985; 0.8996 0.9002 0.4981"}}, "notes_on_the_results": {"doubts": ["In PBEsol a vibration that carries a dipole is so soft that the static permittivity normal to the film is uncertain by more than 20%.", "The functionals differ more than twofold on the static permittivity normal to the film.", "The dopants have one of several orientations to the film, the same at every strain. In the stress-free cell, PBEsol's permittivity is 254 normal to this plane, and 218 to 254 over the planes that are equivalent without dopants or distortions.", "In PBEsol a field of 1 MV/cm seems to switch the cell to another polarisation or form, which may even lie slightly lower, so the permittivity between the fields includes that jump, and may not be reversible.", "In r²SCAN+rVV10, PBEsol and the LDA the cell is polar, so its permittivity may be a frozen ferroelectric's, and far from that at room temperature."]}, "run_times": ["a search with the learned potential PET-MAD, 2 runs (47 atoms): 103 to 302 s each on 16 vCPUs (AMD EPYC, Intel Xeon).", "a search with the learned potential PET-MAD (47 atoms): 489 s on 32 vCPUs (AMD EPYC).", "PBEsol relaxation in VASP, 7 runs (47 atoms): 439 to 1,290 s each on 32 vCPUs (AMD EPYC, Intel Xeon).", "PBEsol forces on displaced atoms in VASP, 36 runs (47 atoms): 895 to 2,830 s each on 32 vCPUs (AMD EPYC, Intel Xeon).", "r²SCAN+rVV10 relaxation in VASP, 5 runs (47 atoms): 1,007 to 1,825 s each on 32 vCPUs (AMD EPYC, Intel Xeon).", "PBEsol permittivity and Born charges by perturbation theory in VASP, 3 runs (47 atoms): 1,188 to 4,740 s each on 32 vCPUs (AMD EPYC).", "r²SCAN+rVV10 forces on displaced atoms in VASP, 15 runs (47 atoms): 873 to 1,734 s each on 32 vCPUs (AMD EPYC, Intel Xeon).", "r²SCAN+rVV10 relaxation under constant forces in VASP, 4 runs (47 atoms): 1,997 to 3,893 s each on 32 vCPUs (AMD EPYC).", "r²SCAN+rVV10 levels on a fine mesh in VASP (47 atoms): 1,358 s on 32 vCPUs (AMD EPYC).", "PBEsol relaxation under constant forces in VASP, 3 runs (47 atoms): 365 to 1,250 s each on 32 vCPUs (AMD EPYC).", "PBEsol levels on a fine mesh in VASP, 3 runs (47 atoms): 462 to 866 s each on 32 vCPUs (AMD EPYC, Intel Xeon).", "LDA relaxation in VASP, 2 runs (47 atoms): 993 to 1,194 s each on 32 vCPUs (AMD EPYC).", "LDA forces on displaced atoms in VASP, 7 runs (47 atoms): 435 to 1,503 s each on 32 vCPUs (AMD EPYC).", "LDA permittivity and Born charges by perturbation theory in VASP (47 atoms): 1,835 s on 32 vCPUs (AMD EPYC).", "LDA relaxation under constant forces in VASP, 2 runs (47 atoms): 860 to 1,021 s each on 32 vCPUs (AMD EPYC).", "LDA levels on a fine mesh in VASP (47 atoms): 501 s on 32 vCPUs (Intel Xeon).", "HSE06 single point in VASP, 2 runs (47 atoms): 1,561 to 1,633 s each on 32 vCPUs (AMD EPYC).", "dielectric-dependent hybrid single point in VASP (47 atoms): 1,646 s on 32 vCPUs (AMD EPYC)."]}